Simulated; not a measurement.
{"formula": "Mg2InSbN4", "space_group": "Pmn2_1", "property": "infrared spectrum", "method": {"name": "r²SCAN, from the harmonic vibrations at Γ and the Born charges", "program": "dft", "known_error": "In our tests of r²SCAN on 200 measured infrared and Raman lines of 41 crystals, half of the frequencies were within 1.6% and nine in ten within 7%, soft ones worst, but no intensity was compared with a measurement."}, "notes": ["By symmetry, the optical modes are 10A2, seen in Raman spectra alone; and 13A1 + 9B1 + 13B2, seen in both Raman and infrared spectra.", "Only a few kinds of bond are examined in naming a mode's motion, so it may also stretch others.", "The lines are at their harmonic, transverse frequencies. Stability away from Γ wasn't calculated. Intensities are areas, averaged over directions and for a mole of the formula as it's written. A relative one has the largest as 100, and is null where symmetry forbids the line. Brackets give the direction of the field that is absorbed. Only the main shares of the kinetic energy are given.", "The values leave out spin–orbit coupling.", "The remaining notes are on the crystal's structure and ground state.", "The gap in r²SCAN is typically 20 to 30% too narrow, by our tests."], "values": {"infrared_active_lines": 35, "strongest_line_cm-1": 473, "its_intensity_km_per_mol": 1630, "total_intensity_km_per_mol": 6791, "highest_polar_longitudinal_frequency_cm-1": 736, "lines": [{"frequency_cm-1": 90, "symmetry": "A2", "relative_intensity": null, "raman_active": true, "kinetic_energy": "In 56%, Sb 35%"}, {"frequency_cm-1": 117, "symmetry": "A1 (∥ c)", "relative_intensity": 0, "raman_active": true, "kinetic_energy": "In 85%"}, {"frequency_cm-1": 121, "symmetry": "B2 (∥ b)", "relative_intensity": 0, "raman_active": true, "kinetic_energy": "In 69%, Sb 26%"}, {"frequency_cm-1": 137, "symmetry": "A1 (∥ c)", "relative_intensity": 0, "raman_active": true, "kinetic_energy": "Sb 79%"}, {"frequency_cm-1": 165, "symmetry": "B2 (∥ b)", "relative_intensity": 0, "raman_active": true, "kinetic_energy": "Sb 44%, In 39%"}, {"frequency_cm-1": 175, "symmetry": "B2 (∥ b)", "relative_intensity": 0, "raman_active": true, "kinetic_energy": "Sb 48%, In 40%"}, {"frequency_cm-1": 178, "symmetry": "A2", "relative_intensity": null, "raman_active": true, "kinetic_energy": "Mg 66%, N 33%"}, {"frequency_cm-1": 181, "symmetry": "A1 (∥ c)", "relative_intensity": 1, "raman_active": true, "kinetic_energy": "In 61%, Sb 28%"}, {"frequency_cm-1": 183, "symmetry": "B1 (∥ a)", "relative_intensity": 2, "raman_active": true, "kinetic_energy": "In 53%, Mg 25%, N 15%"}, {"frequency_cm-1": 209, "symmetry": "A2", "relative_intensity": null, "raman_active": true, "kinetic_energy": "Sb 54%, In 35%"}, {"frequency_cm-1": 226, "symmetry": "B1 (∥ a)", "relative_intensity": 0, "raman_active": true, "kinetic_energy": "Mg 47%, Sb 34%, N 18%"}, {"frequency_cm-1": 240, "symmetry": "A2", "relative_intensity": null, "raman_active": true, "kinetic_energy": "Mg 78%, N 20%"}, {"frequency_cm-1": 266, "symmetry": "A1 (∥ c)", "relative_intensity": 0, "raman_active": true, "kinetic_energy": "Mg 58%, Sb 25%, N 16%"}, {"frequency_cm-1": 281, "symmetry": "B1 (∥ a)", "relative_intensity": 0, "raman_active": true, "kinetic_energy": "Mg 65%, N 16%"}, {"frequency_cm-1": 310, "symmetry": "A2", "relative_intensity": null, "raman_active": true, "kinetic_energy": "Mg 87%"}, {"frequency_cm-1": 320, "symmetry": "B1 (∥ a)", "relative_intensity": 1, "raman_active": true, "kinetic_energy": "Mg 89%"}, {"frequency_cm-1": 326, "symmetry": "B2 (∥ b)", "relative_intensity": 0, "raman_active": true, "kinetic_energy": "Mg 62%, N 19%, Sb 16%"}, {"frequency_cm-1": 348, "symmetry": "B2 (∥ b)", "relative_intensity": 0, "raman_active": true, "kinetic_energy": "Mg 82%"}, {"frequency_cm-1": 348, "symmetry": "A1 (∥ c)", "relative_intensity": 3, "raman_active": true, "kinetic_energy": "Mg 72%"}, {"frequency_cm-1": 355, "symmetry": "A1 (∥ c)", "relative_intensity": 0, "raman_active": true, "kinetic_energy": "Mg 91%"}, {"frequency_cm-1": 361, "symmetry": "B2 (∥ b)", "relative_intensity": 0, "raman_active": true, "kinetic_energy": "Mg 82%"}, {"frequency_cm-1": 465, "symmetry": "A2", "relative_intensity": null, "raman_active": true, "kinetic_energy": "N 83%", "motion": "stretches Mg–N"}, {"frequency_cm-1": 469, "symmetry": "B2 (∥ b)", "relative_intensity": 3, "raman_active": true, "kinetic_energy": "N 81%, Mg 17%", "motion": "stretches Mg–N"}, {"frequency_cm-1": 469, "symmetry": "B1 (∥ a)", "relative_intensity": 4, "raman_active": true, "kinetic_energy": "N 97%", "motion": "stretches Mg–N"}, {"frequency_cm-1": 473, "symmetry": "A1 (∥ c)", "relative_intensity": 100, "raman_active": true, "kinetic_energy": "N 73%, Mg 24%", "motion": "stretches Mg–N"}, {"frequency_cm-1": 481, "symmetry": "A2", "relative_intensity": null, "raman_active": true, "kinetic_energy": "N 76%, Mg 22%", "motion": "stretches Mg–N"}, {"frequency_cm-1": 487, "symmetry": "A1 (∥ c)", "relative_intensity": 8, "raman_active": true, "kinetic_energy": "N 82%, Mg 15%", "motion": "stretches Mg–N"}, {"frequency_cm-1": 495, "symmetry": "B1 (∥ a)", "relative_intensity": 11, "raman_active": true, "kinetic_energy": "N 78%, Mg 21%", "motion": "stretches Mg–N"}, {"frequency_cm-1": 505, "symmetry": "B1 (∥ a)", "relative_intensity": 67, "raman_active": true, "kinetic_energy": "N 79%, Mg 18%", "motion": "stretches Mg–N"}, {"frequency_cm-1": 505, "symmetry": "A2", "relative_intensity": null, "raman_active": true, "kinetic_energy": "N 78%, Mg 21%", "motion": "stretches Mg–N"}, {"frequency_cm-1": 509, "symmetry": "B2 (∥ b)", "relative_intensity": 60, "raman_active": true, "kinetic_energy": "N 82%, Mg 15%", "motion": "stretches Mg–N"}, {"frequency_cm-1": 517, "symmetry": "A1 (∥ c)", "relative_intensity": 0, "raman_active": true, "kinetic_energy": "N 92%"}, {"frequency_cm-1": 517, "symmetry": "B2 (∥ b)", "relative_intensity": 29, "raman_active": true, "kinetic_energy": "N 93%"}, {"frequency_cm-1": 534, "symmetry": "B1 (∥ a)", "relative_intensity": 4, "raman_active": true, "kinetic_energy": "N 83%, Mg 17%", "motion": "stretches Mg–N"}, {"frequency_cm-1": 551, "symmetry": "B2 (∥ b)", "relative_intensity": 3, "raman_active": true, "kinetic_energy": "N 91%"}, {"frequency_cm-1": 558, "symmetry": "A1 (∥ c)", "relative_intensity": 0, "raman_active": true, "kinetic_energy": "N 95%"}, {"frequency_cm-1": 560, "symmetry": "A2", "relative_intensity": null, "raman_active": true, "kinetic_energy": "N 88%", "motion": "stretches Mg–N"}, {"frequency_cm-1": 641, "symmetry": "B1 (∥ a)", "relative_intensity": 54, "raman_active": true, "kinetic_energy": "N 91%", "motion": "stretches Sb–N"}, {"frequency_cm-1": 646, "symmetry": "A2", "relative_intensity": null, "raman_active": true, "kinetic_energy": "N 91%", "motion": "stretches Sb–N"}, {"frequency_cm-1": 652, "symmetry": "A1 (∥ c)", "relative_intensity": 0, "raman_active": true, "kinetic_energy": "N 92%", "motion": "stretches Sb–N"}, {"frequency_cm-1": 659, "symmetry": "B2 (∥ b)", "relative_intensity": 7, "raman_active": true, "kinetic_energy": "N 93%", "motion": "stretches Sb–N"}, {"frequency_cm-1": 662, "symmetry": "A1 (∥ c)", "relative_intensity": 32, "raman_active": true, "kinetic_energy": "N 94%", "motion": "stretches Sb–N"}, {"frequency_cm-1": 676, "symmetry": "B2 (∥ b)", "relative_intensity": 17, "raman_active": true, "kinetic_energy": "N 95%", "motion": "stretches Sb–N"}, {"frequency_cm-1": 685, "symmetry": "A1 (∥ c)", "relative_intensity": 3, "raman_active": true, "kinetic_energy": "N 99%", "motion": "stretches Sb–N"}, {"frequency_cm-1": 708, "symmetry": "B2 (∥ b)", "relative_intensity": 4, "raman_active": true, "kinetic_energy": "N 94%", "motion": "stretches Sb–N"}]}, "structure": {"cell": {"a": 6.831, "b": 5.943, "c": 5.486}, "sites": [["Mg", "4b", 0.2492, 0.167, 0], ["In", "2a", 0, 0.3351, 0.4989], ["Sb", "2a", 0, 0.6701, 0.9952], ["N", "2a", 0, 0.349, 0.1022], ["N", "2a", 0, 0.6779, 0.632], ["N", "4b", 0.2355, 0.8337, 0.1177]], "relaxed_in": "r²SCAN", "starting_structure": "a calculated one from the Alexandria database"}, "ground_state": {"method": "r²SCAN", "program": "dft", "energy_above_hull_meV_per_atom": 7, "magnetic_order": "none"}, "notes_on_the_results": {"notes": ["The Born charges, as means over directions and each element's atoms, are 1.93 for Mg, 2.87 for In, 3.30 for Sb and −2.51 for N. A line's dipole needn't follow from the mean Born charges, since their principal values run from 2.25 to 3.27 for In and from −3.11 to −2.08 for N."]}, "run_times": {"this_property": ["r²SCAN DFPT Γ-point phonons, permittivity and Born charges with their ground state (16 atoms, 72 k-points, 336-point k-mesh for the density and further k-points of its own for the field's response): 2.9 min on 16 vCPUs (AMD EPYC)."]}}